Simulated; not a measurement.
{"formula": "Hg3O2Cl2", "space_group": "P2_1/c", "property": "Bader charges", "method": {"name": "r²SCAN, with Bader's analysis of the density", "program": "our DFT code", "known_error": "In our tests on over 100 crystals, our DFT code's and VASP's mean charges of an element differed by 0.01 e in the median, and by about 0.3 e at most, in perchlorates, where our DFT code's match a calculation with all the electrons."}, "notes": ["A Bader charge is not an oxidation state: in a salt it's usually smaller, and in an alloy it also counts how the atoms share the space.", "Our own script averages the atoms' charges, and gives any maximum of the density on a bond between two like atoms of a non-metal or metalloid to those atoms.", "The values leave out spin–orbit coupling."], "values": {"mean_charges_e": {"Hg": 1.02, "O": -0.95, "Cl": -0.58}, "mean_basin_volumes_Å3": {"Hg": 20.5, "O": 12.3, "Cl": 26.4}}, "structure": {"cell": {"a": 6.314, "b": 6.947, "c": 6.903, "beta": 113.52}, "sites": [["Hg", "2a", 0, 0, 0], ["Hg", "4e", 0.4188, 0.1388, 0.7643], ["O", "4e", 0.3283, 0.1039, 0.0625], ["Cl", "4e", 0.2161, 0.6234, 0.9523]], "relaxed_in": "r²SCAN", "starting_structure": "a calculated one from the Materials Project"}, "ground_state": {"method": "r²SCAN", "program": "our DFT code", "energy_above_hull_meV_per_atom": 9, "magnetic_order": "none"}, "notes_on_the_results": {"notes": ["The remaining notes are on the crystal's structure and ground state.", "Another structure of this formula, a measured one (COD 2106236) in space group P2_1/c too but with its atoms arranged differently, lies 8 meV per atom below the crystal.", "At its size, the gap in r²SCAN is typically 20 to 40% too narrow, by our tests, and can be under half the real one."]}, "run_times": {"this_property": ["Our DFT code, r²SCAN single point with Bader charges (14 atoms, 150 k-points): 15 s on 16 vCPUs (AMD EPYC)."]}}